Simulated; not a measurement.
{"compound": "Fe(tBu-dad)2", "formula": "C20H40FeN4", "g_per_mol": 392.4, "ligands_with_charges_guessed_from_their_bond_lengths": {"tBu-dad": "CC(C)(C)N=CC=NC(C)(C)C, bound by 2 N"}, "crystal": "The start is a measured structure (at 100 K, Knisley et al., 2011, doi:10.1021/om200626w; COD 4065214). As it's used here, it's in Pnma and is made of molecules, with 4 C20H40FeN4 in a primitive cell.", "method": "Plane-wave PAW DFT in VASP 6.6.1, at 520 eV, without spin–orbit coupling. rev-vdW-DF2 relaxed the crystal, with its cell and in its starting symmetry unless a mode at Γ proved clearly unstable, and the free molecule. r²SCAN-D4, r²SCAN+rVV10 and, in all but the dearest crystals, PBE0-D4 are single points on those structures. The compound is taken to stay this crystal and to evaporate whole: melting, other crystal forms, the loss of a ligand and decomposition weren't calculated, so a value doesn't show that it can be sublimed. Each molecule is in a cube that keeps it over 9 Å from its images, with a dipole correction. The crystal's k-mesh is 2×2×1 for its energies, in a primitive cell of 9.1×13.4×17.9 Å, and repeats over at least 10.5 Å for its relaxation. PBE0's exact exchange is cut off at 7 Å in both phases. No larger or smaller molecule was tried in the vapour. Its vibrations weren't calculated, so it has no vapour pressure, and the crystal's stability is untested.", "known_errors": ["In a check against measurements, rev-vdW-DF2 met our marks for enthalpies and temperatures, but missed our mark for changes between like compounds. They're mostly halides, carbonyls, cyclopentadienyls and β-diketonates, with no amide or alkoxide. Some vibrations, single points and gases' shapes were redone after its first scores.", "On 69 measured crystals the enthalpy's mean error was 13% in rev-vdW-DF2, 13% in r²SCAN-D4, 19% in r²SCAN+rVV10 and 11% in PBE0-D4, with biases of +8%, +3%, +17% and +3%. Part of that is the measurements', as two of one compound differ by 13% on average, in the 39 that have several. In rev-vdW-DF2 the change between 92 like pairs was off by 14 kJ/mol (81% of its mean size), with the right sign in 40 of the 53 changes of 10 kJ/mol or more.", "On 29, the kelvins at which a measured pressure is reached were off by 8%, 12%, 8% and 12%, in that order of methods, and the pressures by a mean 1.0, 1.6, 1.0 and 1.7 powers of ten. For the 16 metal-organics, hypothetical packings included, log10 of the calculated pressure over the measured one averaged +1.2, +1.9, +0.1 and +2.4, and 9 M(acac)3's entropies of sublimation were 12 to 20% too high, which r²SCAN+rVV10's high enthalpies offset.", "Hypothetical packings were off by 24% in 25 enthalpies and 15% in 6 temperatures, in rev-vdW-DF2. The worst temperature, ZrBr4's, was off by -44%.", "A second DFT program, our DFT code, repeated 44 early crystals' static energies on the same structures. It differed by a mean 1.5% in r²SCAN+rVV10, but was always lower in rev-vdW-DF2: by 4 to 7% for compounds with carbon, and by up to 18% for halides.", "In small crystals, 680 eV (six tested) or finer grids (five) moved the static energies by 0.6% at most. Another 3 Å on the least vacuum and the mesh's least repeat (eleven) moved them by up to 0.3%, or 2% in SbI3. A larger cell for the vibrations moved six crystals' entropies by up to 1.6%, and their lowest optical modes by up to 7%, but in 39 whose first cell had forces of over 0.04 eV/Å it moved the entropy by up to 6%, and in 17 of those a low mode by 10 to 58%. ", "For a random 30 early molecules of over 35 atoms, a longer search of the gas's shapes, from another seed, gained at most 0.6 kJ/mol (0.3% of the static energy). "], "spin": {"net_unpaired_electrons": "2", "about": "The lowest that was found in r²SCAN, for the molecule in its starting shape. It's held in both phases, with the crystal's molecules parallel.", "others_in_kJ_per_mol_above_it": {"4": 49, "0": 170}}, "sublimation": [{"change": "Fe(tBu-dad)2, crystal → Fe(tBu-dad)2, gas", "static_energy_kJ_per_mol": {"rev-vdW-DF2": 127.4, "r²SCAN-D4": 112.7, "r²SCAN+rVV10": 131.7, "PBE0-D4": 102.3, "range": "29.4 kJ/mol, 25% of their mean size"}, "enthalpy_at_298_K_kJ_per_mol_guessed_as_2RT_less": {"rev-vdW-DF2": 122.5, "r²SCAN-D4": 107.7, "r²SCAN+rVV10": 126.7, "PBE0-D4": 97.3, "range": "29.4 kJ/mol, 26% of their mean size"}}], "parts_of_the_first_static_energy_kJ_per_mol": {"parting_the_rigid_molecules_in_rev-vdW-DF2": 129.2, "their_relaxing_in_the_gas_in_rev-vdW-DF2": -1.8, "the_D4_term_of_r²SCAN-D4": 81.9, "the_D4_term_of_PBE0-D4": 125.6}, "in_rev-vdW-DF2": {"mean_bonds_Å": {"measured": {"Fe–N": 1.953}, "relaxed_crystal": {"Fe–N": 1.877}, "gas": {"Fe–N": 1.883}}, "crystal": {"density_g_per_cm3": 1.189, "short_contacts_between_molecules_Å": {"H···H": 2.22, "C···H": 2.83, "C···C": 3.73}, "space_group": "Pnma", "hall_symbol": "-P 2ac 2n", "cell_Å_and_degrees": [17.905, 13.42, 9.122, 90.0, 90.0, 90.0], "fractional_sites": "Fe 0.6721 0.7500 0.2086; N 0.6864 0.7500 0.0050; N 0.7766 0.7500 0.2233; N 0.6104 0.6540 0.2969; C 0.7607 0.7500 0.9704; C 0.8092 0.7500 0.0879; C 0.5576 0.6985 0.3833; C 0.6409 0.8439 0.7889; C 0.5524 0.7500 0.9488; C 0.7754 0.7500 0.4907; C 0.8746 0.8439 0.3554; C 0.6802 0.5136 0.1936; C 0.6273 0.5013 0.4463; C 0.5421 0.5004 0.2267; C 0.6311 0.7500 0.8834; C 0.8254 0.7500 0.3547; C 0.6145 0.5435 0.2916; H 0.7800 0.7500 0.8566; H 0.8699 0.7500 0.0748; H 0.5183 0.6549 0.4492; H 0.6303 0.9115 0.8544; H 0.6012 0.8426 0.6965; H 0.6976 0.8492 0.7429; H 0.5107 0.7500 0.8598; H 0.5435 0.6838 0.0179; H 0.7392 0.6837 0.4924; H 0.8103 0.7500 0.5905; H 0.9135 0.8443 0.2620; H 0.9082 0.8471 0.4566; H 0.8397 0.9114 0.3501; H 0.6738 0.5444 0.0824; H 0.7333 0.5415 0.2385; H 0.6833 0.4317 0.1857; H 0.6335 0.4196 0.4420; H 0.5806 0.5190 0.5203; H 0.6789 0.5320 0.4945; H 0.5452 0.4183 0.2229; H 0.4929 0.5209 0.2925; H 0.5332 0.5278 0.1141"}, "gas": {"Fe(tBu-dad)2": {"search": "The learned potential OrbMol-v2 relaxed 24 shaken starts, with any groups turned, and no other isomer tried. DFT relaxed the shape that it has in the crystal's start, and the potential's lowest. They ended within 0.3 kJ/mol.", "ligand_atoms_at_bonding_distance": "Fe has 4 N", "dipole_D_in_r²SCAN": 0.23, "structure_Å": "Fe -0.027 0.001 -0.037; N -1.135 1.192 0.913; N 0.935 1.524 -0.587; N -0.654 -1.334 -1.197; N 0.858 -1.392 0.876; C -0.819 2.484 0.606; C 0.290 2.662 -0.198; C -0.193 -2.567 -0.834; C 0.619 -2.598 0.279; C -2.060 1.566 3.178; C -3.580 1.533 1.166; C -2.483 -0.572 1.942; C 2.652 0.252 -1.780; C 3.242 2.416 -0.665; C 1.808 2.398 -2.740; C -1.905 0.250 -2.573; C -0.790 -1.718 -3.640; C -2.818 -2.044 -2.170; C 1.854 0.073 2.574; C 3.130 -1.906 1.733; C 1.109 -2.230 3.199; C -2.305 0.941 1.793; C 2.148 1.656 -1.435; C -1.534 -1.223 -2.387; C 1.729 -1.371 2.082; H -1.417 3.326 0.962; H 0.621 3.653 -0.516; H -0.453 -3.470 -1.393; H 1.046 -3.527 0.663; H -1.156 1.137 3.639; H -2.914 1.366 3.844; H -1.925 2.656 3.112; H -3.753 1.099 0.169; H -4.453 1.306 1.797; H -3.515 2.626 1.058; H -3.340 -0.790 2.599; H -2.658 -1.043 0.963; H -1.581 -1.030 2.374; H 1.884 -0.314 -2.330; H 2.889 -0.313 -0.867; H 3.558 0.317 -2.402; H 2.916 3.432 -0.398; H 4.153 2.500 -1.280; H 3.500 1.884 0.263; H 1.463 3.425 -2.550; H 2.697 2.453 -3.387; H 1.016 1.865 -3.288; H -2.431 0.636 -1.686; H -1.004 0.865 -2.721; H -2.561 0.371 -3.450; H -1.425 -1.601 -4.532; H -0.514 -2.780 -3.556; H 0.132 -1.136 -3.791; H -3.493 -1.933 -3.033; H -2.599 -3.114 -2.044; H -3.346 -1.694 -1.269; H 0.867 0.487 2.827; H 2.496 0.112 3.468; H 2.291 0.715 1.795; H 3.594 -1.292 0.947; H 3.780 -1.873 2.622; H 3.093 -2.946 1.378; H 1.003 -3.282 2.893; H 1.745 -2.199 4.097; H 0.112 -1.850 3.471"}}}, "run_times": ["r²SCAN single point on a molecule, to choose its spin, in VASP, 3 runs (65 atoms): 275 to 502 s each on 16 vCPUs (AMD EPYC).", "rev-vdW-DF2 relaxation of a crystal and its cell in VASP (260 atoms): 7,019 s on 32 vCPUs (Intel Xeon).", "single points on a crystal, up to r²SCAN+rVV10, in VASP (260 atoms): 2,185 s on 32 vCPUs (AMD EPYC).", "single points on a crystal, up to PBE0, in VASP (260 atoms): 24,359 s on 32 vCPUs (AMD EPYC).", "rev-vdW-DF2 single point on a molecule in its crystal's shape, in VASP (65 atoms): 3,586 s on 16 vCPUs (AMD EPYC).", "a search of a molecule's shapes, with the learned potential OrbMol-v2 (65 atoms): 162 s on 8 vCPUs (AMD EPYC).", "rev-vdW-DF2 relaxation of a molecule in VASP, 2 runs (65 atoms): 2,880 to 3,117 s each on 16 vCPUs (AMD EPYC).", "single points on a molecule, up to r²SCAN+rVV10, in VASP (65 atoms): 3,413 s on 16 vCPUs (AMD EPYC).", "single points on a molecule, up to PBE0, in VASP (65 atoms): 4,172 s on 16 vCPUs (AMD EPYC)."]}